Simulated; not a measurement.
{"subject": "Diffusion of one Ti adatom at a B step (with a triangular microfacet) of Zr(0001)", "series": ["Adatoms at a B step (with a triangular microfacet) of Zr(0001), in which the adatom changes", "Ti adatoms at a B step (with a triangular microfacet) of metals' close-packed faces, in which the substrate's metal changes"], "substrate": "The cell has Zr₁₀₈ and one adatom, in 9.55 × 22.64 Å at 90°, and is 26.2 Å high. It was cut from the hcp crystal (a = 3.185 Å in PBEsol, and r²SCAN+rVV10's c/a of 1.589), with close-packed rows along x, and its lowest 54 atoms are held. The slab is the vicinal (1 0 -1 8) face, whose straight steps have no kinks and lie only four or five rows apart. The clean slab was relaxed in each semilocal method, also from one random shake, which found nothing lower by over 0.02 eV. No other reconstruction was tried, whatever the real face does.", "method": {"PBEsol": "Plane-wave PAW in the DFT code, with a cutoff of 420 eV (the middle of a smooth one), 3 × 2 k-points shifted off Γ, Gaussian smearing of 0.15 eV extrapolated to zero, and a dipole correction. Spin is collinear, with a free moment. Each site and saddle is converged to 0.03 eV/Å on DFT's own forces, and each saddle's DFT curvature along its path is negative or nearly zero, unless a doubt says otherwise. Forces had an SCF tolerance of 1e-6 eV an atom, which is looser than the default. Each energy had the default, and the program's search for lower electronic states. In a magnetic slab that search keeps the order of the slab's moments.", "r²SCAN+rVV10": "Converged in the same way at its own lattice constant (+1.5%), with a cutoff of 450 eV. PBEsol's points didn't give its barriers, so it had a search of its own, from those paths.", "RPBE": "Converged in the same way at its own lattice constant (+2.4%), with a cutoff of 420 eV. PBEsol's points didn't give its barriers, so it had a search of its own, from those paths.", "search": "The learned potential PET-MAD-S v1.6.0, corrected to this case's 80 PBEsol points, proposed the structures. From 22 unlike places it found 5 sites and traced 5 paths between sites, and 2 exchanges with one surface atom, of which DFT followed the lowest if it came within about 0.6 eV of the hops. Every energy here is DFT's, but which sites a saddle joins, and the stability of each point in other directions, rest on that corrected potential.", "left_out": "The energies have no zero-point or thermal part, and no spin–orbit coupling. The cell is neutral, and the surface has no defects but those named."}, "known_errors": ["Against 5 measured barriers along steps, r²SCAN+rVV10's median error is 35% (0.27 eV), and against 10 measured Ehrlich–Schwoebel barriers it is 0.15 eV (120% of their mean size), with 0.68 eV the worst. PBEsol's are 39% and 136%, and RPBE's 30% and 98%. Always guessing the median measured value would err by 18% and 0.05 eV (44%), so both miss our marks. It was noticed afterwards that one measured descent probably counts from a trap at the step's brink. Counted so, r²SCAN+rVV10's median error falls to 0.10 eV (85%), which still misses. Real steps have kinks, at which descent can be easier. On flat faces, mostly of metals, r²SCAN+rVV10's barriers have a median error of 26% against 87 measurements, which misses our mark of 20%.", "Against 26 measured adsorption energies of metal atoms, nearly all on metals, r²SCAN+rVV10's median error is 26% (0.53 eV; always guessing the measured median gives 15%), and it binds too strongly in 21. That misses our mark of 10%.", "A harder search from other starts, begun on another potential, was made for 7 random cases of this sort (1 slower one had not ended, and may do worse). It changed none of 27 barriers by over 0.03 eV, and 1 more had a value in only one of the searches. Rearranged structures are only met by chance, and it met one over 0.1 eV below the usual search's lowest in none of those cases.", "In 4 random cases at steps, one more layer with a finer k-mesh and more vacuum changed barriers by a mean of 0.02 eV (4% of their mean size) and at most 0.05 eV, and adsorption energies by a mean of 0.01 eV (1% or less of their mean size) and at most 0.01 eV. It changed one case's Ehrlich–Schwoebel barriers by more, from +0.09 to -0.06 eV by a hop, and from -0.07 to -0.16 by exchange. Wider terraces weren't tried. "], "meanings": "An adsorption energy is from the clean slab and the free atom, and is negative where the atom binds. The terrace's hop runs along the step, between the first and second rows behind the edge's own. A barrier for descending counts from the lowest site at the brink, or from the terrace's if the brink has none. An Ehrlich–Schwoebel barrier is the descent's saddle less that of the terrace's hop. In an exchange the adatom takes the place of an atom of the edge, and pushes it out to the step's foot. Exchange on the terrace and along the foot isn't covered, though on some (100) faces it is the terrace's easier move.", "doubts": ["Some of these results are doubtful; see the notes after them."], "energies_eV": {"barrier for hopping on the terrace": {"PBEsol": 0.021, "r²SCAN+rVV10": 0.07, "RPBE": 0.027}, "barrier for hopping along the step's foot": {"PBEsol": 0.165, "r²SCAN+rVV10": 0.09, "RPBE": 0.083}, "barrier for descending by a hop": {"PBEsol": 1.186, "r²SCAN+rVV10": 1.161, "RPBE": 1.155}, "Ehrlich–Schwoebel barrier, by a hop": {"r²SCAN+rVV10": 1.083, "RPBE": 1.104}, "barrier for descending by exchange": {"PBEsol": 0.139, "r²SCAN+rVV10": 0.216, "RPBE": 0.142}, "Ehrlich–Schwoebel barrier, by exchange": {"r²SCAN+rVV10": 0.138, "RPBE": 0.091}, "energy at the step's foot, from the terrace": {"r²SCAN+rVV10": -0.78, "RPBE": -0.788}, "adsorption energy at the step's foot": {"PBEsol": -5.396, "r²SCAN+rVV10": -4.468, "RPBE": -4.416}}, "agreement_between_methods": ["The barrier for hopping along the step's foot spans 0.082 eV among these 3 methods, or 73% of their mean size.", "The adsorption energy at the step's foot spans 0.980 eV among these 3 methods, or 21% of their mean size.", "Of descent by a hop and descent by exchange, descent by exchange is lower in PBEsol, r²SCAN+rVV10 and RPBE.", "They agree on the sign of each energy that more than one of them gives."], "rates_per_second": {"about": "At 25, 100, 250 and 400 °C, for crossing one copy of that saddle from the site that its barrier counts from, by transition-state theory with no tunnelling or recrossing. Every method takes PBEsol's prefactors, which treat the adatom alone, on a held slab, as a quantum harmonic oscillator. The prefactors haven't been checked against measurements, and an error of 0.1 eV in a barrier changes a rate 49-fold at 25 °C and 5.6-fold at 400 °C.", "hopping on the terrace": {"prefactor": "1.5e12, 1.5e12, 1.5e12, 1.5e12 (from vibrations of 1.6, 2.0 and 5.5 THz at the site, and 2.1 and 5.7 THz across the saddle)", "note": "The barrier is under 3 kT from 25 °C in PBEsol, r²SCAN+rVV10 and RPBE. The motion is then no longer by separate hops, and the rate is only a scale.", "PBEsol": "6.7e11, 7.8e11, 9.4e11, 1.0e12", "r²SCAN+rVV10": "9.9e10, 1.7e11, 3.2e11, 4.5e11", "RPBE": "5.3e11, 6.5e11, 8.3e11, 9.5e11", "fastest_over_slowest": "6.7, 4.6, 3, 2.3"}, "hopping along the step's foot": {"prefactor": "2.6e12, 2.6e12, 2.6e12, 2.6e12 (from vibrations of 2.3, 4.4 and 6.0 THz at the site, and 4.3 and 5.4 THz across the saddle)", "note": "The barrier is under 3 kT from 100 °C in r²SCAN+rVV10 and RPBE, and from 400 °C in PBEsol. The motion is then no longer by separate hops, and the rate is only a scale.", "PBEsol": "4.3e9, 1.6e10, 6.7e10, 1.5e11", "r²SCAN+rVV10": "8.0e10, 1.6e11, 3.6e11, 5.5e11", "RPBE": "1.0e11, 2.0e11, 4.2e11, 6.3e11", "fastest_over_slowest": "24, 13, 6.2, 4.1"}, "descending by a hop": {"prefactor": "2.3e12, 2.3e12, 2.3e12, 2.3e12 (from vibrations of 1.9, 2.8 and 5.8 THz at the site, and 3.3 and 4.1 THz across the saddle)", "PBEsol": "2.1e-8, 2.2e-4, 8.6e0, 3.0e3", "r²SCAN+rVV10": "5.5e-8, 4.8e-4, 1.5e1, 4.6e3", "RPBE": "6.9e-8, 5.8e-4, 1.7e1, 5.1e3", "fastest_over_slowest": "3.3, 2.6, 2, 1.7"}, "descending by exchange": {"prefactor": "1.5e12, 1.5e12, 1.5e12, 1.5e12 (assumed to be that for hopping on the terrace, so these rates may be tenfold off or more)", "note": "The barrier is under 3 kT from 400 °C in PBEsol and RPBE. The motion is then no longer by separate hops, and the rate is only a scale.", "PBEsol": "6.7e9, 2.0e10, 6.9e10, 1.4e11", "r²SCAN+rVV10": "3.4e8, 1.8e9, 1.2e10, 3.6e10", "RPBE": "6.0e9, 1.8e10, 6.5e10, 1.3e11", "fastest_over_slowest": "20, 11, 5.5, 3.8"}}, "sites_and_saddles_in_PBEsol": {"terrace site": {"nearest_neighbours_A": "1 Zr at 2.62, 1 Zr at 2.73", "distance_beyond_the_edge's_row_A": -4.18, "height_over_the_edge's_row_A": 2.08, "most_displaced_atom_of_the_slab": "Zr, by 0.20 Å", "adatom's_Hirshfeld_moment_muB": 1.48, "cell's_moment_muB": 2.18, "change_in_the_work_function_eV": -0.17, "atoms_around_the_adatom_A": "Ti 0.00 0.00 0.00; Zr -0.70 -0.85 -2.38; Zr 0.89 1.93 -1.72; Zr -2.23 1.77 -1.51; Zr 2.34 -0.82 -2.10; Zr -3.86 -0.87 -2.11"}, "saddle on the terrace": {"energy_over_the_terrace_site_eV": 0.021, "nearest_neighbours_A": "1 Zr at 2.55, 1 Zr at 2.94, 1 Zr at 2.95", "distance_beyond_the_edge's_row_A": -3.85, "height_over_the_edge's_row_A": 2.07, "most_displaced_atom_of_the_slab": "Zr, by 0.30 Å", "adatom's_Hirshfeld_moment_muB": 1.47, "cell's_moment_muB": 2.06, "change_in_the_work_function_eV": -0.19, "adatom's_rough_share_of_the_motion_along_the_path": 0.89, "atoms_around_the_adatom_A": "Ti 0.00 0.00 0.00; Zr 0.00 1.68 -1.92; Zr 1.50 -1.15 -2.25; Zr -1.51 -1.15 -2.25; Zr 3.11 1.47 -1.51; Zr -3.12 1.47 -1.51"}, "site at the brink": {"energy_over_the_terrace_site_eV": -0.074, "nearest_neighbours_A": "1 Zr at 2.45, 2 Zr at 2.90", "distance_beyond_the_edge's_row_A": -1.68, "height_over_the_edge's_row_A": 1.93, "most_displaced_atom_of_the_slab": "Zr, by 0.38 Å", "adatom's_Hirshfeld_moment_muB": 1.0, "cell's_moment_muB": 1.49, "change_in_the_work_function_eV": -0.14, "atoms_around_the_adatom_A": "Ti 0.00 0.00 0.00; Zr 0.00 -0.64 -2.36; Zr 1.47 2.05 -1.43; Zr -1.47 2.05 -1.43; Zr 3.05 -0.50 -1.87; Zr -3.05 -0.50 -1.87"}, "saddle of the descent by a hop": {"energy_over_the_terrace_site_eV": 1.111, "nearest_neighbours_A": "1 Zr at 2.49, 1 Zr at 2.54", "distance_beyond_the_edge's_row_A": 0.48, "height_over_the_edge's_row_A": 1.35, "most_displaced_atom_of_the_slab": "Zr, by 0.56 Å", "adatom's_Hirshfeld_moment_muB": 0.89, "cell's_moment_muB": 0.78, "change_in_the_work_function_eV": -0.06, "adatom's_rough_share_of_the_motion_along_the_path": 0.79, "atoms_around_the_adatom_A": "Ti 0.00 0.00 0.00; Zr 1.73 -0.28 -1.76; Zr -2.11 -0.13 -1.41; Zr -0.32 -2.55 -1.81; Zr -0.30 1.01 -3.41; Zr 2.84 -3.00 -1.87"}, "saddle of the descent by exchange": {"energy_over_the_terrace_site_eV": 0.064, "nearest_neighbours_A": "1 Zr at 2.54, 1 Zr at 2.75, 1 Zr at 2.94", "distance_beyond_the_edge's_row_A": -1.15, "height_over_the_edge's_row_A": 1.75, "most_displaced_atom_of_the_slab": "Zr, by 0.49 Å", "adatom's_Hirshfeld_moment_muB": 1.2, "cell's_moment_muB": 1.56, "change_in_the_work_function_eV": -0.13, "adatom's_rough_share_of_the_motion_along_the_path": 0.39, "atoms_around_the_adatom_A": "Ti 0.00 0.00 0.00; Zr -0.33 1.99 -1.55; Zr 1.30 -1.28 -2.06; Zr -1.84 -1.19 -1.95; Zr 2.56 1.38 -1.39; Zr -3.30 1.41 -1.38; Zr -0.25 0.15 -4.13"}, "site at the step's foot": {"nearest_neighbours_A": "1 Zr at 2.64, 1 Zr at 2.70, 1 Zr at 2.79, 1 Zr at 3.11", "distance_beyond_the_edge's_row_A": 2.36, "height_over_the_edge's_row_A": -0.36, "most_displaced_atom_of_the_slab": "Zr, by 0.38 Å", "adatom's_Hirshfeld_moment_muB": 0.0, "change_in_the_work_function_eV": -0.03}, "saddle along the step's foot": {"energy_over_the_terrace_site_eV": -0.819, "nearest_neighbours_A": "1 Zr at 2.78, 2 Zr at 2.88, 1 Zr at 2.91, 1 Zr at 2.92", "distance_beyond_the_edge's_row_A": 2.41, "height_over_the_edge's_row_A": -0.21, "most_displaced_atom_of_the_slab": "Zr, by 0.13 Å", "adatom's_Hirshfeld_moment_muB": 0.93, "cell's_moment_muB": 1.1, "change_in_the_work_function_eV": 0.0, "adatom's_rough_share_of_the_motion_along_the_path": 0.61, "atoms_around_the_adatom_A": "Ti 0.00 0.00 0.00; Zr -0.01 -1.16 -2.52; Zr 1.56 1.53 -1.87; Zr -1.57 1.53 -1.87; Zr 1.51 -2.47 -0.28; Zr -1.53 -2.47 -0.28; Zr 3.20 -1.16 -2.37; Zr -3.21 -1.16 -2.38"}}, "clean_surface": {"work_function_eV": {"PBEsol": 3.9, "r²SCAN+rVV10": 3.82, "RPBE": 3.65}, "largest_Hirshfeld_moment_of_an_atom_muB": {"PBEsol": 0.0, "r²SCAN+rVV10": 0.97, "RPBE": 0.48}}, "free_atom": {"moment_muB": {"PBEsol": 4.0, "r²SCAN+rVV10": 4.0, "RPBE": 3.7}, "note": "Each is that method's lowest state, while the real atom has 2 unpaired electrons (by ASE's table)."}, "notes_on_the_results": {"doubts": ["The search in RPBE ended with a site or path that DFT hadn't converged and that might change a barrier.", "In RPBE the routes are those of an earlier round of the search. The last round's corrected potential lost one of them, or put its site or top at a point that DFT hadn't converged, within 0.1 eV.", "For the terrace site, saddle on the terrace, saddle of the descent by exchange, site at the step's foot, saddle along the step's foot and clean slab, the program warned in RPBE that it couldn't confirm the electronic state as the lowest.", "The methods give the adatom unlike spins at its lowest site, with 0.0 μB in PBEsol, 1.4 μB in r²SCAN+rVV10 and 0.7 μB in RPBE.", "The clean slab is magnetic in r²SCAN+rVV10 (up to 0.97 μB on an atom) and RPBE (up to 0.48 μB on an atom), but not in PBEsol. That magnetism may be an error of the functional, which its values then carry."]}, "run_times": ["r²SCAN+rVV10 relaxation of a bulk metal in the DFT code (2 atoms): 15 s on 8 vCPUs (AMD EPYC).", "r²SCAN+rVV10 relaxation of a clean slab (108 atoms): 308 s on one H100.", "PBEsol relaxation of a bulk metal in the DFT code (2 atoms): 10 s on 8 vCPUs (AMD EPYC).", "PBEsol relaxation of a clean slab, 2 runs (108 atoms): 24 to 37 s each on one H100.", "search for sites and paths on the learned potential PET-MAD-S v1.6.0 (109 atoms): 882 s on 8 vCPUs (AMD EPYC).", "PBEsol single points that steer the search in the DFT code, 16 runs (109 atoms): 16 to 30 s each on one H100.", "search for sites and paths on the learned potential PET-MAD-S v1.6.0, corrected to the DFT points so far, 2 runs (109 atoms): 1,125 to 1,199 s each on 16 vCPUs (AMD EPYC).", "search for sites and paths on the learned potential PET-MAD-S v1.6.0, corrected to the DFT points so far, 18 runs (109 atoms): 397 to 2,464 s each on 8 vCPUs (AMD EPYC, Intel Xeon).", "PBEsol points that settle a minimum, and its search for lower states, in the DFT code, 4 runs (109 atoms): 47 to 101 s each on one H100.", "PBEsol points that settle a saddle, and its search for lower states, in the DFT code, 8 runs (109 atoms): 62 to 118 s each on one H100.", "PBEsol single point of a clean slab, with the search for lower states, in the DFT code (108 atoms): 32 s on one H100.", "PBEsol states of a free atom in the DFT code (1 atoms): 24 s on 8 vCPUs (AMD EPYC).", "PBEsol single points for the adatom's vibrations in the DFT code, 6 runs (109 atoms): 28 to 63 s each on one H100.", "r²SCAN+rVV10 single point of a clean slab, with the search for lower states, in the DFT code (108 atoms): 64 s on one H100.", "r²SCAN+rVV10 states of a free atom in the DFT code (1 atoms): 146 s on 8 vCPUs (AMD EPYC).", "r²SCAN+rVV10 points that settle a minimum, and its search for lower states, in the DFT code, 5 runs (109 atoms): 190 to 282 s each on one H100.", "r²SCAN+rVV10 points that settle a saddle, and its search for lower states, in the DFT code, 7 runs (109 atoms): 125 to 368 s each on one H100.", "r²SCAN+rVV10 single points that steer the search in the DFT code, 9 runs (109 atoms): 41 to 158 s each on one H100.", "RPBE relaxation of a bulk metal in the DFT code (2 atoms): 9 s on 8 vCPUs (AMD EPYC).", "RPBE relaxation of a clean slab, 2 runs (108 atoms): 90 to 130 s each on one H100.", "RPBE single point of a clean slab, with the search for lower states, in the DFT code (108 atoms): 110 s on one H100.", "RPBE states of a free atom in the DFT code (1 atoms): 65 s on 8 vCPUs (AMD EPYC).", "RPBE points that settle a minimum, and its search for lower states, in the DFT code, 6 runs (109 atoms): 116 to 267 s each on one H100.", "RPBE points that settle a saddle, and its search for lower states, in the DFT code, 20 runs (109 atoms): 95 to 684 s each on one H100.", "RPBE single points that steer the search in the DFT code, 7 runs (109 atoms): 45 to 99 s each on one H100."]}